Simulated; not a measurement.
{"formula": "PbGaTaO5", "space_group": "C2/c", "property": "band gap", "method": {"name": "HSE06, without phonons or spin–orbit coupling, but for the values that name the coupling", "program": "dft", "known_error": "In our tests on 25 oxides of early transition metals to which it gave 2 to 4 eV, HSE06 missed the measured gap, mostly an edge of absorption, by 0.4 eV on average, and was usually too wide."}, "notes": ["HSE06's band edges were sought on its k-mesh, at points where the ground state's bands lie at or near their edges, and where its own levels pointed to a narrower gap. So a place that symmetry doesn't fix is usually taken from those bands, and is only rough.", "The change that spin–orbit coupling makes to the gap is from HSE06 made self-consistent with it.", "Coordinates of k are in the reciprocal axes of the conventional cell."], "values": {"band_gap_eV": 4.0, "gap_type": "indirect", "valence_top_at": "Γ", "conduction_bottom_at": "near k = (0.29, 0, −0.39)", "least_direct_gap_eV": 4.1, "least_direct_gap_at": "Γ", "band_gap_with_spin_orbit_eV": 3.73, "least_direct_gap_with_spin_orbit_eV": 3.97}, "structure": {"cell": {"a": 6.983, "b": 9.288, "c": 7.516, "beta": 114.39}, "sites": [["Pb", "4e", 0, 0.3277, 0.25], ["Ga", "4e", 0, 0.6856, 0.25], ["Ta", "4a", 0, 0, 0], ["O", "4e", 0, 0.0612, 0.25], ["O", "8f", 0.0946, 0.2002, 0.6013], ["O", "8f", 0.2043, 0.4377, 0.9111]], "relaxed_in": "r²SCAN", "starting_structure": "a calculated one from the Alexandria database"}, "ground_state": {"method": "r²SCAN", "program": "dft", "energy_above_hull_meV_per_atom": 22, "band_gap_eV": 3.25, "band_gap_with_spin_orbit_eV": 2.99, "magnetic_order": "none"}, "run_times": {"this_property": ["HSE06 single point with band energies, 2 runs (16 atoms): 18 s (24 k-points, bands at 6 k-points) and 18 s (3×3×3 k-mesh, bands at 2 k-points) on 16 vCPUs (Intel Xeon).", "HSE06+SOC single point with band energies (16 atoms, 3×3×3 k-mesh, bands at 2 k-points): 2.1 min on 16 vCPUs (Intel Xeon).", "Together these used 43 vCPU-minutes."]}}